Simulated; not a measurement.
{"formula": "Cs2AmCl6", "space_group": "I4/mmm", "property": "refractive index and optical absorption", "method": {"name": "r²SCAN+rVV10 by independent particles, moved to HSE06's gap, without excitons, local fields, phonons or spin–orbit coupling", "program": "dft", "known_error": "We have no test on magnets, and in our tests on 54 other crystals with direct gaps over 1.2 eV, it missed the refractive index measured below the gap by 3% on average."}, "notes": ["Spin–orbit coupling, which is left out, splits a partly filled f shell, and may change the gap and this spectrum markedly.", "The onsets share the error of HSE06's gap. We have no test on such magnets, and in our tests on four magnetic dioxides of actinides HSE06 missed the measured gap by 0.3 eV on average.", "Coordinates of k are in the reciprocal axes of the conventional cell.", "The remaining notes are on the crystal's structure and ground state.", "Nearly all the compounds of Am from which the hull is built are copies of like elements' compounds, so a missing competing phase is likelier than usual.", "A partly filled 5f shell has several states in r²SCAN, and a calculation can end in one that is up to 0.1 eV per atom above the lowest, with another gap and another ranking of the magnetic orders. An order of the 5f electrons can distort a crystal far more here than it really does: in our tests it strained a cubic one by 3.5%. In our tests against measurement, r²SCAN bound trivalent americium too weakly, by about 0.8 eV for each Am atom, and tetravalent by 0.4. So it can make americium divalent where it really isn't.", "r²SCAN puts the filled 5f levels of americium too high and the empty ones too low, so the real gap may be much wider than r²SCAN's, as it was by 1.5 to 2 eV in our tests of three dioxides.", "r²SCAN+rVV10 can choose the wrong magnetic order, or give one to a crystal that really has none."], "caution": "Some of these results are doubtful; see the notes after them.", "values": {"refractive_index_at_long_wavelengths": 1.87, "electronic_permittivity": 3.49, "refractive_index_at_589_nm": 1.61, "refractive_index_at_589_nm_by_polarisation": {"across c": 1.66, "along c": 1.49}, "birefringence_at_long_wavelengths": 0.007, "birefringence_at_589_nm": 0.169, "abbe_number": null, "onset_of_direct_absorption_at_1_per_μm_eV": 1.86, "onset_above_band_gap_eV": 0.2, "onset_of_direct_absorption_at_10_per_μm_eV": 1.92, "direct_absorption_at_589_nm_per_μm": 9.7, "efficiency_of_an_ideal_solar_cell_0.5_μm_thick_by_direct_absorption_percent": 19.0}, "structure": {"cell": {"a": 7.316, "c": 10.645}, "sites": [["Cs", "4d", 0, 0.5, 0.25], ["Am", "2a", 0, 0, 0], ["Cl", "4e", 0, 0, 0.2475], ["Cl", "8h", 0.2485, 0.2485, 0]], "relaxed_in": "r²SCAN+rVV10", "starting_structure": "a guess, made by putting other elements into another crystal's structure, with its cell estimated from like compounds, by learned potentials and a fit to DFT's volumes"}, "ground_state": {"method": "r²SCAN+rVV10", "program": "dft", "energy_above_hull_meV_per_atom": 0, "magnetic_order": "ferromagnetic", "kind_of_order_is_decided_in_this_method": false}, "notes_on_the_results": {"notes": ["Every transition is moved up by 1.21 eV, which makes the least direct gap 1.86 eV, as in HSE06. The band gap in HSE06 is 1.65 eV, and without phonons nothing is absorbed between the two.", "The transition across r²SCAN+rVV10's least direct gap, at the zone-boundary point k = (0.5, 0.5, 0), is forbidden or nearly so: its Kane energy 2|p|²/m is under 0.01 eV. The first transition at that point whose mean Kane energy is 1 eV or more lies 2.62 eV higher. But absorption is strong just above that gap, so the transition across the least direct gap doesn't describe the edge.", "The polarisations' onsets lie close together: their spread, from where one reaches 1 per μm to where all do, is 0.03 eV.", "Up to 9 eV, the mean ε₂, smoothed by 0.1 eV, has 5 peaks, of which the lowest in energy and the most prominent are 1.8 at 2.0 eV, 1.0 at 2.9 eV, 1.6 at 4.7 eV and 2.1 at 7.1 eV.", "Light of 589 nm lies above the direct gap, so the index there is the real part of a complex one, which we haven't tested and which can change fast with the wavelength. The mean index doesn't rise from 656 nm to 486, where it is 2.42 and 1.76, so it has no Abbe number.", "Sunlight (AM1.5G) offers 24.0 mA/cm² above the band gap of 1.65 eV, of which a film 500 nm thick on a mirror, with no reflection at its front, absorbs 15.4 by direct transitions. With only the radiative loss of a perfect absorber with that gap, a film's efficiency would be 19.0%. That is as uncertain as the absorption near the edge.", "The shift exceeds the gap that it corrects, so the strength of the absorption near the edge is uncertain. Where that absorption is strong, the index is uncertain too, even at long wavelengths. In a magnet one shift for all transitions is crude, and those within an ion's own shell, which colour many such crystals, are missing. With Am, spin–orbit coupling could lower the edge by anything from almost nothing to about 1.2 eV, and no value from this spectrum is corrected for that. If p, d or f levels of Am form a band edge, spin–orbit coupling mixes them, which can brighten a weak or forbidden transition, though not one that parity forbids. r²SCAN+rVV10 misplaces the f levels of Am, so the transitions from or to them are unreliable.", "The remaining notes are on the crystal's structure and ground state.", "The crystal's relaxation began in space group C2/m with 9 atoms in the primitive cell, and didn't keep that symmetry, though it ended within 0.03 Å of some that it had lacked.", "The ground state's moments on americium are the spins alone, without the orbital moments that spin–orbit coupling brings. The real moments on americium, and their order, may be quite different, or they may vanish.", "The starting and relaxed structures are both distorted forms of one more symmetric crystal, but about different axes of it. The given structure, and any values by direction, are those of one domain of that distortion. A mixture of domains, or warmth, could average the distortion out."]}, "run_times": {"this_property": ["HSE06 single point with band energies, 2 runs (9 atoms, 3×3×3 k-mesh, bands at 10 k-points, spin-polarised): 3.9 to 4.5 min each on 16 vCPUs.", "PBEsol+U single point, 2 runs (9 atoms, 12 k-points, spin-polarised): 7 to 35 s each on 4 vCPUs.", "PBEsol+U search for the lowest filling of the orbitals (9 atoms, 12 k-points, spin-polarised, light settings): 19 s on 4 vCPUs (AMD EPYC).", "r²SCAN+rVV10 single point with independent-particle optics, 2 runs (9 atoms, 5×5×5 k-mesh, spin-polarised): 94 s (1 k-point for the optics, 28 empty bands) and 12 min (62 empty bands, k·p interpolation between the k-points) on 16 vCPUs (Intel Xeon).", "Together these used 5.8 vCPU-hours."]}}